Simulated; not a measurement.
{"formula": "PbNiPdO4", "space_group": "Imma", "property": "electric field gradients and quadrupole couplings", "method": {"name": "r²SCAN+U (U = 2.4 eV on Ni)", "program": "our DFT code", "known_error": "In our tests on 74 crystals, none a known magnet or with a U, 83 quadrupole couplings lay typically 10% from the measured ones, but small ones can be far off, and in four salts with nearly degenerate d orbitals Fe's Mössbauer splittings were mostly 1.6 to 3 times too large."}, "notes": ["The gradients are for atoms at rest. Vzz is the tensor's principal value of largest size. A coupling is the size of eQVzz/h, for the isotope's tabulated quadrupole moment Q (Stone, IAEA, INDC(NDS)-0833, 2021). A site's number counts its element's sites in the structure's order.", "Spin–orbit coupling is left out, which can move the gradients at and beside Pb. In our tests it moved some heavy elements' by next to nothing, and Bi's in Bi₂Se₃ by over half.", "The gradient at Ni is less sure than the known error says. In our repeats of gradients over 0.3 × 10²¹ V/m² that passed our other checks, our DFT code's and VASP's sizes differed by over a quarter at 17 of 48 sites of Ni and 12 of 44 of Ir, against 4% of all others.", "We haven't compared a gradient at Pb with measurement, so the known error doesn't cover it.", "The gradients are those of the magnetic state, whose order, uneven filling of the orbitals or slight distortion can give a site a gradient or an asymmetry that the structure's symmetry forbids. Where it makes a site's atoms differ, the largest is given. An NQR line leaves out the hyperfine field of that order, which would split it.", "The remaining notes are on the crystal's structure and ground state.", "In our tests on oxides of divalent Mn or Ni, the gap in r²SCAN with a U was mostly too narrow, by up to 1.8 eV.", "r²SCAN+U can choose the wrong magnetic order, or give one to a crystal that really has none."], "caution": "The crystal's structure or ground state is in some doubt; see the notes after the results.", "structure": {"cell": {"a": 6.232, "b": 6.722, "c": 8.675}, "sites": [["Pb", "4e", 0, 0.25, 0.6363], ["Ni", "4a", 0, 0, 0], ["Pd", "4c", 0.25, 0.25, 0.25], ["O", "8h", 0, 0.0579, 0.2376], ["O", "8i", 0.215, 0.25, 0.0179]], "relaxed_in": "r²SCAN+U (U = 2.4 eV on Ni)", "starting_structure": "a calculated one from the Alexandria database"}, "values": {"sites": {"Pb": {"Vzz_1e21_V_per_m2": 13.2, "asymmetry": 0.01}, "Ni": {"Vzz_1e21_V_per_m2": -1.41, "asymmetry": 0.1, "isotope": "61Ni", "quadrupole_coupling_size_MHz": 5.53, "highest_NQR_line_MHz": 2.77}, "Pd": {"Vzz_1e21_V_per_m2": null}, "O1": {"Vzz_1e21_V_per_m2": -8.91, "asymmetry": 0.29, "Vzz_axis": "at 90° to its shortest bond (to Pd)", "isotope": "17O", "quadrupole_coupling_size_MHz": 5.51, "highest_NQR_line_MHz": 1.63}, "O2": {"Vzz_1e21_V_per_m2": 8.11, "asymmetry": 0.14, "Vzz_axis": "along c (towards a neighbouring Pd)", "isotope": "17O", "quadrupole_coupling_size_MHz": 5.02, "highest_NQR_line_MHz": 1.5}}}, "ground_state": {"method": "r²SCAN+U", "program": "our DFT code", "energy_above_hull_meV_per_atom": 57, "magnetic_order": "antiferromagnetic"}, "notes_on_the_results": {"notes": ["In 10²¹ V/m², Vzz comes out as −2.53 (asymmetry 0.53) at Pd. That isn't given as a value, since it's what is left of large parts that cancel, on which our codes have disagreed.", "By Löwdin's projections, O1's p orbital along the axis of Vzz holds 1.80 electrons, and the two across it 1.57 each on average; O2's p orbital along the axis of Vzz holds 1.52 electrons, and the two across it 1.75 each on average. These counts move charge from anions to cations, so they compare only between sites with like neighbours, and to about 0.03 electron. In our tests such counts followed large changes of a gradient, but not always those of about 10%.", "The remaining notes are on the crystal's structure and ground state.", "The electrons with a U may settle in several states, and this is the lowest that a search found in this cell.", "The ground state's band edges weren't searched for again with spin–orbit coupling, so its gap with that may be too wide."]}, "run_times": {"this_property": ["Our DFT code, r²SCAN+U single point with electric field gradients (28 atoms, 96 k-points, spin-polarised): 29 s on 16 vCPUs (Intel Xeon).", "Our DFT code, r²SCAN+U single point (28 atoms, 96 k-points, spin-polarised): 42 s on 16 vCPUs (Intel Xeon).", "Together these used 19 vCPU-minutes."]}}